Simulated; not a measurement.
{"formula": "FeV2(PO4)3", "space_group": "P-1", "property": "band gap and magnetic moments under pressure", "method": {"name": "r²SCAN+U (U = 2.5 eV on Fe and 1 eV on V), from cells of slightly less and more volume with the shape and atoms relaxed, at 0 K", "program": "dft", "known_error": "In our tests of r²SCAN on nine mostly stiff crystals without moments, the gap's dE/d ln V was on average 1.0 eV from the measured one and its dE/dP 7 meV per GPa, though a soft crystal's error per GPa can be many times that, and those tests say nothing of a magnet's slopes."}, "notes": ["The remaining notes are on the crystal's structure and ground state.", "In our tests on oxides, the gap in r²SCAN with a U missed measured ones by 0.5 eV on average, and was about as often too wide as too narrow.", "r²SCAN+U can choose the wrong magnetic order, or give one to a crystal that really has none.", "With a U, an order of the d orbitals can distort a crystal far more than it really does."], "caution": "Some of these results are doubtful; see the notes after them.", "structure": {"cell": {"a": 8.398, "b": 8.428, "c": 8.514, "alpha": 60.48, "beta": 60.77, "gamma": 60.94}, "sites": [["Fe", "1a", 0, 0, 0], ["Fe", "1h", 0.5, 0.5, 0.5], ["V", "2i", 0.1429, 0.14, 0.1394], ["V", "2i", 0.3549, 0.357, 0.3569], ["P", "2i", 0.0419, 0.7497, 0.4584], ["P", "2i", 0.2514, 0.5402, 0.9574], ["P", "2i", 0.4588, 0.042, 0.7478], ["O", "2i", 0.0038, 0.8061, 0.6179], ["O", "2i", 0.0506, 0.9128, 0.2639], ["O", "2i", 0.0915, 0.7367, 0.9448], ["O", "2i", 0.1185, 0.3201, 0.5008], ["O", "2i", 0.1913, 0.3827, 0.9871], ["O", "2i", 0.2404, 0.5882, 0.4337], ["O", "2i", 0.2613, 0.0512, 0.9057], ["O", "2i", 0.3176, 0.493, 0.1189], ["O", "2i", 0.3856, 0.9926, 0.1869], ["O", "2i", 0.4173, 0.5608, 0.7627], ["O", "2i", 0.4416, 0.2409, 0.5843], ["O", "2i", 0.4938, 0.1172, 0.3223]], "relaxed_in": "r²SCAN+U (U = 2.5 eV on Fe and 1 eV on V)", "starting_structure": "a calculated one from the Materials Project"}, "values": {"gap_slope_with_pressure_meV_per_GPa": null, "gap_slope_with_log_volume_eV": null, "least_direct_gap_slope_with_log_volume_eV": 2.61, "log_moment_slope_with_log_volume": 0.08, "hydrostatic_bulk_modulus_GPa": 144}, "ground_state": {"method": "r²SCAN+U", "program": "dft", "energy_above_hull_meV_per_atom": 21, "band_gap_eV": 0.24, "magnetic_order": "ferromagnetic"}, "notes_on_the_results": {"notes": ["With 1% less and more volume (steps of 0.01 in ln V), and the shape and atoms relaxed, in the same magnetic order, the pressure changes by +1.48 and −1.41 GPa, which is a bulk modulus of 144 GPa. Each 1% of volume changes a by 0.35%, b by 0.39% and c by 0.44%, and the angles too.", "The r²SCAN+U gap changes by −26 meV when squeezed and by +21 meV when stretched. Those make no single slope. The squeezed side alone gives a dE/d ln V of 2.64 eV and the stretched side 2.12, and neither counts as a result.", "The least direct gap changes by −26 meV when squeezed and by +26 meV when stretched, so its dE/d ln V is 2.61 eV and its dE/dP is −18.1 meV per GPa.", "The integral of the spin density's size, which is 0.40 μB per atom, changes by −0.08% when squeezed and by +0.09% when stretched, so d ln m/d ln V is 0.08. The net moment doesn't change.", "The remaining notes are on the crystal's structure and ground state.", "The crystal's relaxation began in space group R-3c with 36 atoms in the primitive cell, and didn't keep that symmetry."]}, "run_times": {"this_property": ["r²SCAN+U relaxation in a fixed cell, 9 runs (36 atoms, 5×5×5 k-mesh, spin-polarised): from 2.0 min (1 step) to 9.3 min (8 steps) on 16 vCPUs (AMD EPYC), summing to 63 min.", "r²SCAN+U single point with band energies, 3 runs (36 atoms, 5×5×5 k-mesh, bands at 232 k-points, spin-polarised): 2.3 to 2.9 min each on 16 vCPUs (AMD EPYC), summing to 7.8 min.", "Together these used 19 vCPU-hours."]}}